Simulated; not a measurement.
{"formula": "C14H12CuN6NiO2", "space_group": "C2/c", "property": "relaxed structure and formation energy", "method": {"name": "r²SCAN+rVV10", "program": "dft", "known_error": "On molecular and organic crystals with hydrogen in our tests, none with a Hubbard U, it put 14 formation energies 0.1 eV per atom below their measured enthalpies, and made volumes 5% too small, on average. Its competing phases and elements may have used any of our builds. Put on one zero, their energies agreed within 0.13 meV per atom in nine of ten, but about one magnetic run in fifty ended in another state."}, "notes": ["The hull is built from a list of measured and predicted phases of these elements, in the same method. Most of those were relaxed by a learned potential and then loosely by DFT, which in a few left the potential's cell as it was.", "In our tests the cohesive energies of 22 transition metals missed by 0.4 eV per atom on average, and a compound carries its elements' errors in proportion.", "The formation energy leaves out zero-point energy, which matters with so much hydrogen.", "An organic compound can lie far above the hull and still keep, since its bonds change only over high barriers.", "The groups are judged by their atoms' distances, and leave out bonds to metals.", "A label such as C1 counts that element's sites, in the structure's order.", "Our list of phases has no other structure of this formula, so none was compared.", "r²SCAN binds monovalent Cu in oxides too weakly against divalent Cu and the metal, by about 0.1 eV for each Cu atom in our test against measurement. So it makes Cu₂O unstable against CuO and Cu, though the real one is stable.", "Without a U, the gap in r²SCAN+rVV10 of a compound with moments on an open d shell can be several times too narrow.", "r²SCAN+rVV10 can choose the wrong magnetic order, or give one to a crystal that really has none."], "caution": "Some of these results are doubtful; see the notes after them.", "structure": {"cell": {"a": 14.635, "b": 14.779, "c": 7.195, "beta": 109.42}, "sites": [["Cu", "4c", 0.25, 0.25, 0], ["Ni", "4e", 0, 0.5166, 0.25], ["C", "8f", 0.0239, 0.1261, 0.5244], ["C", "8f", 0.0352, 0.0331, 0.5598], ["C", "8f", 0.0897, 0.1856, 0.6468], ["C", "8f", 0.0891, 0.3949, 0.8588], ["C", "8f", 0.0918, 0.4294, 0.3581], ["C", "8f", 0.1167, 0.0055, 0.7148], ["C", "8f", 0.1781, 0.0692, 0.8325], ["O", "8f", 0.1928, 0.2036, 0.2656], ["N", "8f", 0.1453, 0.3379, 0.9222], ["N", "8f", 0.1516, 0.3753, 0.4242], ["N", "8f", 0.1645, 0.1585, 0.8027], ["H", "8f", 0.0366, 0.154, 0.0934], ["H", "8f", 0.0817, 0.2577, 0.6213], ["H", "8f", 0.1328, 0.0653, 0.2491], ["H", "8f", 0.177, 0.2611, 0.3141], ["H", "8f", 0.2395, 0.0483, 0.9565], ["H", "8f", 0.2461, 0.1781, 0.3744]], "relaxed_in": "r²SCAN+rVV10", "before_relaxation": {"source": "a measured one from the Crystallography Open Database", "space_group": "C2/c", "cell": {"a": 15.158, "b": 14.811, "c": 7.451, "beta": 111.89}, "sites": [["Cu", "4c", 0.25, 0.25, 0], ["Ni", "4e", 0, 0.5148, 0.25], ["C", "8f", 0.0238, 0.1255, 0.5282], ["C", "8f", 0.0347, 0.033, 0.5624], ["C", "8f", 0.0882, 0.1845, 0.6508], ["C", "8f", 0.0907, 0.3959, 0.8561], ["C", "8f", 0.0923, 0.4264, 0.3567], ["C", "8f", 0.1142, 0.0058, 0.7189], ["C", "8f", 0.1745, 0.0692, 0.8368], ["O", "8f", 0.1967, 0.2054, 0.2554], ["N", "8f", 0.1468, 0.3405, 0.9169], ["N", "8f", 0.1506, 0.3731, 0.4222], ["N", "8f", 0.1626, 0.1581, 0.8079], ["H", "8f", 0.0281, 0.1478, 0.0798], ["H", "8f", 0.0798, 0.2473, 0.6233], ["H", "8f", 0.1269, 0.0567, 0.2447], ["H", "8f", 0.178, 0.2542, 0.287], ["H", "8f", 0.2276, 0.0487, 0.9445], ["H", "8f", 0.2405, 0.1827, 0.353]]}}, "values": {"formation_energy_eV_per_atom": -0.067, "energy_above_hull_meV_per_atom": 246, "cohesive_energy_eV_per_atom": 5.05, "band_gap_eV": 1.53, "gap_is_direct": false, "least_direct_gap_eV": 1.54, "density_g_per_cm3": 1.89, "volume_Å3_per_atom": 10.19, "magnetic_order": "ferromagnetic", "kind_of_order_is_decided_in_this_method": false, "net_moment_μB_per_formula_unit": 1.0, "covalent_groups_of_non_metals_per_formula_unit": {"C10H8N2": 1, "CN": 4, "H2O": 2}, "dimensions_of_bonding": 3, "is_polar": false, "nearest_neighbours_Å": {"O–H": 0.97, "C–H": 1.08, "C–N": 1.16, "C–C": 1.38, "Ni–C": 1.83, "Cu–N": 1.94}, "neighbours": {"Cu": "4 N (2 at 1.94 and 2 at 2.06 Å) and 2 O at 2.43 Å [CuN₄O₂ octahedron, uneven bonds, angles 86 to 94°]", "Ni": "4 C (2 at 1.83 and 2 at 1.84 Å) [NiC₄ square]", "C1 and C6": "1 H at 1.08 Å and 2 C at 1.38 to 1.40 Å (C–C–C 120°)", "C2": "3 C (2 at 1.40 and 1 at 1.47 Å)", "C3 and C7": "1 H at 1.08 Å, 1 N at 1.34 Å and 1 C at 1.38 Å (N–C–C 123°)", "C4 and C5": "1 N at 1.16 Å and 1 Ni at 1.83 to 1.84 Å (N–C–Ni 178°)", "O": "2 H at 0.97 and 0.98 Å (106° apart) and 1 Cu at 2.43 Å", "N1": "1 C at 1.16 Å and 1 Cu at 1.94 Å (C–N–Cu 171°)", "N2": "1 C at 1.16 Å", "N3": "2 C at 1.34 Å (118° apart) and 1 Cu at 2.06 Å", "H1, H2, H3 and H5": "1 C at 1.08 Å", "H4 and H6": "1 O at 0.97 to 0.98 Å, facing 1 N at 1.88 to 1.95 Å (O–H···N 177°)"}, "shortest_distances_of_other_pairs_Å": {"Ni–Ni": 3.63}, "lowest_mixture_of_other_formulas": [{"formula": "C", "share_of_atoms": 0.326}, {"formula": "NH4CH2O2N", "space_group": "Ibam", "share_of_atoms": 0.306, "formation_energy_eV_per_atom": -0.731, "structure_is_from": "the Materials Project"}, {"formula": "C3H6N6", "space_group": "P2_1/c", "share_of_atoms": 0.174, "formation_energy_eV_per_atom": -0.23}, {"formula": "NH3", "space_group": "P2_13", "share_of_atoms": 0.13, "formation_energy_eV_per_atom": -0.365, "structure_is_from": "the Materials Project"}, {"formula": "Ni3CuN", "space_group": "Pm-3m", "share_of_atoms": 0.046, "formation_energy_eV_per_atom": -0.038, "structure_is_from": "the Materials Project"}, {"formula": "Cu", "share_of_atoms": 0.018}], "energy_above_that_mixture_meV_per_atom": 246}, "measured": ["Measured at 173 K: a = 15.158 Å, b = 14.811 Å, c = 7.451 Å and β = 111.89° (Sereda and Stoeckli-Evans, Acta Crystallographica C, 2008; COD 2016638). The relaxed volume is 5.4% smaller. In the measured cell, the relaxed fractional coordinates put every atom but H within 0.12 Å of its measured place, and every H within 0.24 Å. A measured place of H is often rough, above all where it was found with X-rays, which hardly see H and put it too near the atom that it is bonded to."], "notes_on_the_results": {"notes": ["DFT reaches this structure both by itself and after a learned potential has taken the relaxation's first steps. No distortion of lower symmetry was looked for, except any that an order of spins or orbitals brings, so the crystal may be unstable against one.", "Another state ties with parallel spins, which are shown by convention.", "The lowest orders that were compared lie within 1 meV per magnetic atom of each other, so in this method the crystal would order only below about 10 K, if at all, unless other pairs of spins couple more strongly.", "Its volume ends 5% smaller than in the measured structure from which it began.", "The formation energy is relative to fcc Cu, ferromagnetic fcc Ni, graphite, O₂ molecules, N₂ molecules and H₂ molecules.", "The magnetic order is undecided, since the lowest states are too close to rank with confidence.", "The band gap runs from the top of the valence bands at the zone-boundary point k = (0, 1, 0) in the majority spin to the bottom of the conduction bands at Γ in the other. The least direct gap within one spin lies at Γ. Here k is in the reciprocal axes of the conventional cell."]}, "run_times": {"relaxation_and_ground_state": ["The learned potential PET-OMat, first guess at the structure, which DFT may not use (72 atoms): 19 s on 4 vCPUs (AMD EPYC).", "r²SCAN+rVV10 single point, 16 runs: from 8 s (72 atoms, 12 k-points, light settings) to 1.8 min (144 atoms, 36 k-points, spin-polarised) on 16 vCPUs, summing to 7.2 min.", "r²SCAN+rVV10 relaxation, 3 runs (72 atoms, spin-polarised): from 37 s (12 k-points, 9 steps) to 52 s (18 k-points, 2 steps) on 16 vCPUs, summing to 2.3 min.", "r²SCAN+rVV10 single point with band energies, 2 runs (72 atoms, 72 k-points, spin-polarised): 77 s (bands at 60 k-points) and 77 s (bands at 55 k-points) on 16 vCPUs (AMD EPYC).", "Together these used 3.2 vCPU-hours."]}}